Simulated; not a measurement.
{"formula": "Nb2Mn3Pd", "space_group": "Ama2", "property": "orbital make-up of the electronic states", "method": {"name": "r²SCAN, with Löwdin's projections of the states", "program": "our DFT code", "known_error": "In our tests on 61 crystals, our DFT code and VASP agreed within 0.05 eV on a centre and 1 point on a share nine times in ten, but another choice of orbitals often changes a share by 10 to 60% of itself, and typically moves a centre by 0.1 eV, or by 0.3 for an early metal's d and 0.7 for a metal's p."}, "notes": ["Our DFT code projects the states on free atoms' orbitals, made orthogonal by Löwdin's method, and our own script averages over energy, so counts and shares are approximate.", "A shell's centre is the mean energy of the middle 80% of its filled states, over all its element's atoms, and its marks are the means around their 10% and 90% points. Its count includes its share of the bonds, so a formally empty shell has one too.", "Energies are from the Fermi level, and states are counted down to −12 eV, or −17 for Nb 4d. A shell may have gaps between its marks, so its centre is a mean and needn't be a level. Weight in a distant band can pull a mark far out, and the centre too.", "Densities of states are of both spins, and are converged to about 5%, except beside narrow peaks and in dips. Those at the Fermi level are averaged over about 0.1 eV, so beside a steep edge they take in its tail.", "The rest of the states lies in shells that aren't named, such as most elements' outer s, or in no orbital, as between the atoms. Most metals' empty p shells aren't projected on, so their neighbours' counts and shares take in part of that weight.", "The remaining notes are on the crystal's structure and ground state.", "r²SCAN can give a metal moments that are too large, or that the real one lacks, and can choose the wrong order.", "r²SCAN's large moments on Mn made several metals' volumes over 5% too large in our tests."], "caution": "The crystal's structure or ground state is in some doubt; see the notes after the results.", "values": {"filled_shells": {"Nb 4d": {"electrons_per_atom": 4.4, "centre_eV": -1.82, "lower_mark_eV": -4.5, "upper_mark_eV": -0.3}, "Mn 3d": {"electrons_per_atom": 5.6, "centre_eV": -2.93, "lower_mark_eV": -4.6, "upper_mark_eV": -0.9}, "Pd 4d": {"electrons_per_atom": 9.2, "centre_eV": -4.12, "lower_mark_eV": -5.2, "upper_mark_eV": -2.0}}, "states_at_the_fermi_level_per_eV_per_atom": 1.0, "mean_states_per_eV_per_atom_in_ranges_from_the_fermi_level": {"−1.5 to 0 eV": 1.0, "−0.3 to 0 eV": 0.97, "0 to 0.3 eV": 1.02, "0 to 1.5 eV": 0.95}, "shares_at_the_fermi_level_percent": {"Nb 4d": 49, "Mn 3d": 31, "Pd 4d": 6, "the rest": 14}, "states_at_the_fermi_level_per_eV_per_atom_of_its_element": {"Nb 4d": 1.46, "Mn 3d": 0.62, "Pd 4d": 0.33}}, "structure": {"cell": {"a": 8.233, "b": 8.86, "c": 5.03}, "sites": [["Nb", "8c", 0.0655, 0.1694, 0], ["Mn", "4b", 0.25, 0.1719, 0.4991], ["Mn", "4b", 0.25, 0.4147, 0.2933], ["Mn", "4b", 0.25, 0.4146, 0.7696], ["Pd", "4a", 0, 0, 0.52]], "relaxed_in": "r²SCAN", "starting_structure": "a calculated one from the Alexandria database"}, "ground_state": {"method": "r²SCAN", "program": "our DFT code", "energy_above_hull_meV_per_atom": 99, "magnetic_order": "antiferromagnetic"}, "notes_on_the_results": {"notes": ["Within 1.5 eV of the Fermi level the density of states, per eV and atom and averaged over about 0.1 eV, is highest (1.31) at the upper end of that range. Within 1.5 eV of the Fermi level it is lowest (0.67) at +0.45 eV.", "The remaining notes are on the crystal's structure and ground state.", "The crystal's relaxation began in space group P6_3/mmc with 12 atoms in the primitive cell, and didn't keep that symmetry.", "Against the structure on which the magnetic orders were first compared, the lowest one's relaxation strains the crystal by up to 2.2% and shifts atoms by up to 0.12 Å."]}, "run_times": {"this_property": ["Our DFT code, r²SCAN single point with density of states (24 atoms, 140 k-points, 832-point k-mesh for the density of states, spin-polarised): 3.8 min on 16 vCPUs (AMD EPYC)."]}}